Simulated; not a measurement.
{"fragment": "MoO(NH)(OH)Cl", "formula": "MoH2NO2Cl", "face": "β-Mo₂N(001)", "about": "Part of a network of reactions for the thermal atomic layer deposition of Mo2N on itself. The slab was cut from the crystal at rev-vdW-DF2's lattice (a = 4.244, c = 7.987 Å), and is 10.3 Å thick, with its lowest 67% of atoms held and Mo and N outermost. In rev-vdW-DF2 it had the lowest surface energy of 12 endings with the film's own formula, of 8 low-index faces that aren't polar, each in its smallest cell. In rev-vdW-DF2's tests of this slab with Cl, CO and an adatom, a finer k-mesh than the energies' moved an energy of adsorption by up to 0.03 eV (1.3%), a wider cell (where the site was the same) by 0.01 eV (0.4%), and more held layers by 0.01 eV (0.6%), where the percentages are of those energies' mean size. In rev-vdW-DF2 3.5% of the bulk crystal's phonon modes are imaginary, down to 125i cm⁻¹, so it may distort, though this slab didn't. By that functional's static energies this ending would take up more N wherever the film is stable, so a lone fragment here binds to a face that would probably be partly covered. Vibrations are taken on a rigid slab, so by the reduced mass the stretch of a bond to one of its N, other than H's, can be a quarter or more too low. The film is taken to be this form of the crystal, though it may grow in another, or be amorphous.", "method": "Plane-wave PAW DFT. rev-vdW-DF2 made the structures and vibrations, from starts that learned potentials proposed, and r²SCAN+rVV10, optB88-vdW and RPBE are single points on those structures. optB88-vdW is close kin to rev-vdW-DF2, so their agreement shows little, and RPBE has no dispersion, so it binds large fragments too weakly. A star marks what is adsorbed. Each fragment is alone in its cell on a clean face, where a film that grows is crowded and rough. Energies are electronic, with no zero-point energy unless they say so. The slab is Mo72N36, with its lowest 72 atoms held, in a cell of 1.08 nm² by 25 Å, with a dipole correction. Its k-mesh is 2×2 shifted for structures and 3×3 shifted for energies, which are extrapolated from a Gaussian smearing of 0.2 eV. Each energy had a search for lower electronic states. rev-vdW-DF2's also tested for a magnet, and the other methods have spin only where it found one. Free molecules and solids were relaxed in rev-vdW-DF2 too, in cells and meshes of their own, and each method has one cutoff for them and the slab. Atoms count as bonded within 1.22 times the sum of their covalent radii plus 0.1 Å, and hollows of different stacking aren't told apart. Wavenumbers are with the slab held still, so by the reduced mass the stretch of a bond to one of its atoms is too low, by up to about half where that atom is much the lighter.", "search": "The learned potential PET-MAD relaxed 112 starts, which were made by docking it at random sites. It then tried 96 changes to the lowest. Another learned potential relaxed 144 more starts. DFT relaxed 3 of the proposed structures.", "known_errors": ["Against 9 binding energies of H, O and small molecules on Ru, Rh and Ir, derived from measurements, the mean absolute error was 0.33 eV (29% of the mean size) in rev-vdW-DF2, 0.49 (43%) in r²SCAN+rVV10, 0.33 (29%) in optB88-vdW and 0.29 (25%) in RPBE. In rev-vdW-DF2, all of them were too strong. RPBE's error is mostly that of NH₃ and two alkanes, which it binds too weakly or not at all. In rev-vdW-DF2, 7 differences between them of over 0.2 eV (0.61 on average) were 25% off, and 100% had the right sign. So rev-vdW-DF2 missed our pass mark (0.2 eV and 25%, with differences under 50% off and 85% right in sign). Trends between faces are barely tested. No measured case had a halogen, a precursor or a large ligand, or was on Mo or a compound.", "In all 26 whole reactions that were checked against tabulated enthalpies (of metal halides, carbonyls and RuO₄), all four methods put the way from the gaseous precursor to the film too far uphill, by a mean 1.6 to 1.9 eV a molecule (47% to 57% of the mean size). Their spread doesn't show this error, and how it's shared among the steps is unknown.", "A random 75 early fragments were searched again, about three times as hard and from another seed. In rev-vdW-DF2 that found a state over 0.1 eV lower (3% of a mean formation energy) in 6 of them, by at most 0.8 eV. The larger ones among them had had about 50 to 65 starts on PET-MAD, where later ones have 112."], "first_starts_that_became_something_else_on_PET-MAD": {"MoO(NH)(OH)* + Cl*": 31, "MoO(NH)Cl* + OH*": 6, "MoO(OH)NCl* + H*": 3, "MoO(OH)N* + Cl* + H*": 2, "others": 1}, "formation_energy_eV": {"reaction": "Mo(solid) + HCl(g) + NH3(g) + 2 H2O(g) → MoO(NH)(OH)Cl* + 3 H2(g)", "rev-vdW-DF2": -4.82, "r²SCAN+rVV10": -5.14, "optB88-vdW": -5.13, "RPBE": -3.1, "range": "2.04 eV, 45% of their mean size (0.32 eV without RPBE)", "signs": "agree"}, "in_rev-vdW-DF2": {"bonded": "Mo to 4 Mo; Cl to 1 Mo; N to 1 Mo; O to 1 Mo (×2)", "bonds_to_the_slab_Å": {"Mo1–Mo(s)": [2.69, 2.77, 2.91, 2.92], "Cl2–Mo(s)": [2.5], "N3–Mo(s)": [2.01], "O5–Mo(s)": [2.12], "O7–Mo(s)": [1.97]}, "own_bonds_Å": {"Mo1–Cl2": 2.54, "Mo1–N3": 1.9, "N3–H4": 1.02, "Mo1–O5": 2.1, "O5–H6": 0.98, "Mo1–O7": 1.86}, "bader_charge_e": -1.44, "bader_charges_e": {"Mo1": 1.47, "Cl2": -0.61, "N3": -1.15, "H4": 0.37, "O5": -1.13, "H6": 0.56, "O7": -0.96}, "work_function_eV": {"clean": 4.15, "with_it": 4.23}, "d_band_centre_of_the_bonded_atoms_when_clean_eV": -0.3, "largest_move_of_a_slab_atom_Å": 0.15, "wavenumbers_cm-1": "109 112 136 180 203 218 229 266 306 352 412 442 472 481 604 675 699 749 779 3409 3620", "poses_and_their_eV_above_it_on_the_structures_mesh": [["Mo to 4 Mo; Cl to 1 Mo; N to 1 Mo; O to 1 Mo (×2)", 0.0], ["Mo to 4 Mo; Cl to 1 Mo; N to 1 Mo; O to 1 Mo (×2)", 0.07]], "structure_Å": "Mo1 0.00 0.00 1.71; Cl2 1.63 -1.85 2.28; N3 1.47 1.20 1.81; H4 2.20 1.43 2.49; O5 -1.37 -1.58 1.88; H6 -0.99 -2.41 2.24; O7 -1.40 1.22 1.80; Mo(s) 1.52 1.31 -0.20; Mo(s) -1.43 -1.62 -0.23; Mo(s) -1.43 1.30 -0.17; Mo(s) 1.48 -1.63 -0.21"}, "run_times": ["a search for a fragment's poses with the learned potential PET-MAD (115 atoms): 1,647 s on 16 vCPUs (Intel Xeon).", "relaxations with a learned potential, and not DFT (115 atoms): 21 s on one shared H100.", "rev-vdW-DF2 relaxation of a slab, 4 runs (108 to 115 atoms): 56 to 451 s each on 16 vCPUs (AMD EPYC, Intel Xeon).", "rev-vdW-DF2 single point on a slab, with a search for lower electronic states, 3 runs (108 to 115 atoms): 35 to 473 s each on 16 vCPUs (AMD EPYC, Intel Xeon).", "r²SCAN+rVV10 single point on a slab, with a search for lower electronic states, 2 runs (108 to 115 atoms): 332 to 500 s each on 16 vCPUs (Intel Xeon).", "optB88-vdW single point on a slab, with a search for lower electronic states, 2 runs (108 to 115 atoms): 247 to 249 s each on 16 vCPUs (Intel Xeon).", "RPBE single point on a slab, with a search for lower electronic states, 2 runs (108 to 115 atoms): 139 to 180 s each on 16 vCPUs (Intel Xeon).", "rev-vdW-DF2 force constants of an adsorbate by finite differences in the DFT code, 2 runs (115 atoms): 357 to 524 s each on 16 vCPUs (AMD EPYC)."]}